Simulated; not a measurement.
{"formula": "La2Cu2Au", "space_group": "C2/m", "property": "orbital make-up of the electronic states", "method": {"name": "r²SCAN, with Löwdin's projections of the states", "program": "our DFT code", "known_error": "In our tests on 61 crystals, our DFT code and VASP agreed within 0.05 eV on a centre and 1 point on a share nine times in ten, but another choice of orbitals often changes a share by 10 to 60% of itself, and typically moves a centre by 0.1 eV, or by 0.3 for an early metal's d and 0.7 for a metal's p."}, "notes": ["Our DFT code projects the states on free atoms' orbitals, made orthogonal by Löwdin's method, and our own script averages over energy, so counts and shares are approximate.", "A shell's centre is the mean energy of the middle 80% of its filled states, over all its element's atoms, and its marks are the means around their 10% and 90% points. Its count includes its share of the bonds, so a formally empty shell has one too.", "Energies are from the Fermi level, and states are counted down to −12 eV, or −17 for La 5d. A shell may have gaps between its marks, so its centre is a mean and needn't be a level. Weight in a distant band can pull a mark far out, and the centre too.", "Densities of states are of both spins, and are converged to about 5%, except beside narrow peaks and in dips. Those at the Fermi level are averaged over about 0.1 eV, so beside a steep edge they take in its tail.", "The rest of the states lies in shells that aren't named, such as most elements' outer s, or in no orbital, as between the atoms. Most metals' empty p shells aren't projected on, so their neighbours' counts and shares take in part of that weight.", "The d shell of La is wide enough to take in part of the neighbours' states, so its weight in the filled states and at the Fermi level can be too high.", "The f shell of La is empty in the free atom, so its count is mixed in from other states, and its weight in the filled states and at the Fermi level depends much on the projection.", "These states are calculated without spin–orbit coupling, which would split Au 5d."], "structure": {"cell": {"a": 10.654, "b": 4.405, "c": 11.397, "beta": 117.1}, "sites": [["La", "4i", 0.0456, 0, 0.3583], ["La", "4i", 0.1977, 0, 0.111], ["Cu", "4i", 0.3743, 0, 0.427], ["Cu", "4i", 0.4864, 0, 0.1051], ["Au", "4i", 0.2665, 0, 0.6758]], "relaxed_in": "r²SCAN", "starting_structure": "a calculated one from the Alexandria database"}, "values": {"filled_shells": {"La 5d": {"electrons_per_atom": 2.3, "centre_eV": -2.07, "lower_mark_eV": -5.3, "upper_mark_eV": -0.2}, "La 4f": {"electrons_per_atom": 0.2, "centre_eV": -1.98, "lower_mark_eV": -5.2, "upper_mark_eV": -0.1}, "Cu 3d": {"electrons_per_atom": 9.7, "centre_eV": -3.04, "lower_mark_eV": -3.8, "upper_mark_eV": -2.5}, "Au 5d": {"electrons_per_atom": 9.5, "centre_eV": -5.33, "lower_mark_eV": -5.8, "upper_mark_eV": -4.0}}, "states_at_the_fermi_level_per_eV_per_atom": 0.75, "mean_states_per_eV_per_atom_in_ranges_from_the_fermi_level": {"−1.5 to 0 eV": 0.51, "−0.3 to 0 eV": 0.7, "0 to 0.3 eV": 0.81, "0 to 1.5 eV": 1.03}, "shares_at_the_fermi_level_percent": {"La 5d": 64, "La 4f": 6, "Cu 3d": 4, "Au 5d": 2, "the rest": 24}, "states_at_the_fermi_level_per_eV_per_atom_of_its_element": {"La 5d": 1.2, "La 4f": 0.12, "Cu 3d": 0.072, "Au 5d": 0.062}}, "ground_state": {"method": "r²SCAN", "program": "our DFT code", "energy_above_hull_meV_per_atom": 64, "magnetic_order": "none"}, "notes_on_the_results": {"notes": ["Within 1.5 eV of the Fermi level the density of states, per eV and atom and averaged over about 0.1 eV, is highest (1.37) at +0.90 eV. Within 1.5 eV of the Fermi level it is lowest (0.26) at −1.40 eV."]}, "run_times": {"this_property": ["Our DFT code, r²SCAN single point with density of states (10 atoms, 9×9×9 k-mesh, 17×17×17 k-mesh for the density of states): 3.0 min on 16 vCPUs (AMD EPYC)."]}}